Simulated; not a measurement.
{"formula": "YScHf", "space_group": "Cmcm", "property": "Bader charges", "method": {"name": "r²SCAN, with Bader's analysis of the density", "program": "our DFT code", "known_error": "In our tests on over 100 crystals, our DFT code's and VASP's mean charges of an element differed by 0.01 e in the median, and by about 0.3 e at most, in perchlorates, where our DFT code's match a calculation with all the electrons."}, "notes": ["A Bader charge is not an oxidation state: in a salt it's usually smaller, and in an alloy it also counts how the atoms share the space.", "Our own script averages the atoms' charges, and gives any maximum of the density on a bond between two like atoms of a non-metal or metalloid to those atoms.", "Electrons between the atoms, as in an electride, count as an atom's unless the density has a maximum there.", "The values leave out spin–orbit coupling."], "values": {"mean_charges_e": {"Y": 0.08, "Sc": 1.15, "Hf": -1.22}, "mean_basin_volumes_Å3": {"Y": 30.8, "Sc": 15.6, "Hf": 32.9}}, "structure": {"cell": {"a": 3.27, "b": 19.096, "c": 5.075}, "sites": [["Y", "4c", 0, 0.1999, 0.25], ["Sc", "4c", 0, 0.395, 0.25], ["Hf", "4c", 0, 0.0351, 0.25]], "relaxed_in": "r²SCAN", "starting_structure": "a calculated one from the Alexandria database"}, "ground_state": {"method": "r²SCAN", "program": "our DFT code", "energy_above_hull_meV_per_atom": 109, "magnetic_order": "none"}, "run_times": {"this_property": ["Our DFT code, r²SCAN single point with Bader charges (6 atoms, 560 k-points): 24 s on 4 vCPUs (AMD EPYC)."]}}